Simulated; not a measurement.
{"material": "amorphous Hf₅₄Ta₂₅La₂₁ oxide", "nominal_atomic_percent": {"Hf": 17.88, "La": 6.95, "O": 66.89, "Ta": 8.28}, "how_its_cells_were_made": "The learned potential PET-MAD-S 1.6 cooled 6 melts of about 101 atoms (starting temperature 4100 to 4400 K) at 89 to 98 K/ps, with its pressure corrected to DFT's, to 45% of their starting temperature, and then to 300 K in a few ps. VASP, in r²SCAN+rVV10 without spin, then relaxed each glass's atoms and volume at 0 K. Springs kept the hot anions from pairing. So fast a quench leaves more disorder than a real glass has, and the composition may really crystallise or unmix.", "cell": "Number 1 of 6. One cell's values scatter about the glass's.", "atoms_in_the_cell": {"Hf": 18, "La": 7, "O": 69, "Ta": 9}, "structure": {"method": "A learned potential's quench, last relaxed in r²SCAN+rVV10 by our DFT code.", "cubic_cell_side_angstrom": 11.004, "positions_angstrom": {"Hf": [[7.03, 4.82, 3.27], [4.39, 10.66, 8.43], [6.6, 1.94, 9.67], [10.26, 2.01, 9.25], [0.02, 7.14, 7.97], [2.87, 9.92, 0.88], [3.62, 4.82, 1.13], [6.29, 10.49, 5.17], [3.73, 4.45, 4.77], [8.96, 1.18, 3.35], [4.86, 4.14, 7.99], [9.6, 3.79, 1.29], [6.89, 4.91, 10.96], [1.14, 9.99, 8.12], [2.54, 1.64, 10.18], [0.57, 5.39, 3.47], [0.11, 0.78, 5.76], [0.55, 4.04, 6.42]], "La": [[3.61, 7.29, 9.56], [8.4, 8.06, 2.15], [1.01, 9.03, 4.08], [8.47, 10.14, 8.25], [8.0, 3.11, 6.56], [1.52, 1.76, 2.67], [5.41, 1.84, 2.61]], "O": [[4.33, 6.79, 1.25], [6.55, 6.79, 2.84], [8.33, 1.75, 8.64], [3.32, 0.92, 1.08], [4.65, 0.45, 4.29], [7.06, 8.25, 7.86], [8.15, 5.29, 1.56], [5.78, 6.28, 9.65], [10.74, 3.66, 10.54], [3.27, 4.84, 9.17], [8.31, 5.96, 9.93], [10.32, 4.86, 5.13], [6.64, 5.07, 7.44], [5.58, 3.71, 9.97], [6.44, 0.88, 0.6], [0.49, 9.88, 6.22], [8.14, 3.06, 2.85], [2.59, 10.54, 9.62], [1.45, 2.8, 8.87], [2.65, 0.28, 7.24], [9.35, 0.17, 10.28], [1.98, 8.36, 0.01], [10.04, 6.87, 3.53], [6.11, 2.58, 7.76], [2.46, 3.35, 0.28], [1.38, 7.13, 2.49], [3.33, 2.53, 4.02], [1.82, 8.07, 8.13], [6.32, 10.82, 9.26], [4.25, 6.47, 4.14], [7.09, 0.57, 3.68], [4.22, 5.78, 6.63], [9.07, 6.47, 7.34], [10.66, 0.13, 3.88], [5.65, 3.77, 4.25], [1.36, 2.33, 5.82], [2.73, 4.65, 2.79], [10.09, 3.33, 7.64], [6.06, 9.22, 1.97], [8.9, 10.42, 2.04], [10.68, 5.58, 1.4], [3.84, 3.12, 6.45], [5.57, 4.31, 1.59], [5.01, 0.29, 6.61], [10.41, 8.64, 0.81], [4.35, 1.49, 9.34], [0.19, 6.32, 9.92], [9.49, 1.9, 5.19], [1.83, 5.04, 5.11], [0.64, 0.94, 10.63], [8.31, 8.33, 4.79], [2.05, 0.28, 4.62], [7.75, 0.0, 6.29], [10.47, 8.92, 8.69], [2.66, 8.2, 5.46], [7.99, 3.21, 10.88], [0.03, 3.57, 2.82], [1.05, 5.28, 7.91], [5.42, 8.62, 4.82], [4.6, 9.39, 10.62], [10.78, 0.62, 7.87], [3.46, 9.1, 2.58], [10.06, 1.6, 1.59], [7.71, 8.92, 10.8], [1.09, 10.45, 1.72], [10.97, 7.36, 5.94], [7.85, 5.43, 4.95], [4.41, 8.66, 7.63], [2.15, 5.83, 0.14]], "Ta": [[0.62, 7.14, 0.72], [1.35, 4.6, 9.76], [9.21, 6.8, 5.3], [6.32, 10.01, 0.21], [3.41, 1.22, 5.62], [7.35, 6.54, 8.42], [4.24, 7.63, 6.0], [10.31, 10.77, 0.8], [4.85, 7.73, 2.8]]}}, "density": {"method": "The volume that VASP's r²SCAN+rVV10 gave after the learned potential's quench.", "known_error": "It was 4% from the measured density (root mean square) in 45 oxide glasses and dense films.", "g_per_cm3": 8.62}, "thermal_conductivity": {"method": "Calculated by the harmonic theory of Allen and Feldman, in r²SCAN+rVV10 without spin, by our plane-wave PAW DFT code. That relaxed the cell's atoms again at its volume, to 0.003 eV/Å, and found its force constants by perturbation theory, at 500 eV and Γ. They were interpolated to 4×4×4 wavevectors, with the long-ranged forces of the Born charges. A mode's diffusivity sums its couplings to the others by the heat flux, and we gave that sum's delta function a Gaussian's standard deviation of 1 meV, which is four spacings of the lower half of the modes. The modes have Bose–Einstein statistics, and the structure is frozen at every temperature. Anharmonicity, the long free paths of sound waves, any electrons' heat and a film's interfaces are left out.", "known_error": "It usually reads low, and it failed its check on films. For about 55 bulk oxide glasses at room temperature, it gave a median 0.8 of the measured value, and 0.65 to 1.1 for eight in ten. About a quarter of those were measured as diffusivities, which we multiplied by our own heat capacities. For 19 oxide and nitride films the median was 0.8 too, but that range was 0.5 to 1.6, and it predicted the changes between one laboratory's films no better than assuming none. In–Zn and In–Ga–Zn oxides read 0.45 to 0.75, and no oxide of Hf or Zr could be checked. Other temperatures are nearly unchecked, and the cold values can be much lower still, as Si₃N₄'s was at 100 K.", "cautions": ["Some of these results are doubtful; see the notes after them."], "at_300_k_w_per_m_k": 0.806, "along_x_y_and_z_at_300_k_w_per_m_k": [0.819, 0.826, 0.773], "by_temperature_w_per_m_k": {"100 K": 0.411, "150 K": 0.558, "200 K": 0.668, "250 K": 0.749, "300 K": 0.806, "400 K": 0.879, "500 K": 0.919, "600 K": 0.943}, "notes_on_the_results": {"cautions": ["In this cell, some interpolated modes away from Γ are imaginary, and are left out."]}}, "dielectric_response": {"method": "Perturbation theory in r²SCAN+rVV10 by our DFT code, on a shifted 2×2×2 mesh, with the ions' part from the harmonic modes at Γ. One soft mode can dominate that part in a cell.", "known_error": "These weren't themselves checked against measurements. In 356 oxide cells both constants were a median 2% above those of a method in VASP, whose static constant erred by about 25% against measured oxides. That one was 1.6 to 1.8 times too high for five of nine films with much La or Zr, and only 0.4 to 0.6 of the four highest measured constants, those of Nb₂O₅, SrTa₂O₆, LaLuO₃ and a bismuth borate.", "electronic_dielectric_constant": 4.44, "static_dielectric_constant": 21.5, "mean_born_charges_e": {"Hf": 5.03, "La": 4.39, "O": -2.51, "Ta": 5.75}}, "run_times": ["r²SCAN+rVV10 relaxation, perturbation theory with a field and Allen–Feldman sums in our DFT code (103 atoms): 903 s on 16 vCPUs (AMD EPYC)."]}